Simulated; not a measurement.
{"formula": "CaP4", "space_group": "P2_1/c", "property": "dielectric response", "method": {"name": "r²SCAN perturbation theory, at 0 K", "program": "dft", "known_error": "In our tests against measurements, in r²SCAN, electronic permittivities of main-group and closed-shell compounds were typically 4% too high (65 crystals), and static ones under 20 were 4% off (85, mostly measured at room temperature)."}, "notes": ["In our tests on crystals that have gaps under 1.5 eV and no Pb or Bi, the electronic permittivity was up to 40% off.", "The indices and the reflectance, at normal incidence, hold well below the gap and above the vibrations, and the polarisability is by Clausius and Mossotti's relation. A single permittivity is a mean over directions, and the single index and the reflectance follow from the mean electronic permittivity. The principal indices are listed lowest first, and the birefringence is their spread.", "Tensors have x along a and y in the plane of a and b, and a Born tensor is that of the atom at its site's listed position, with a row for each direction of the field. An element's sites are numbered in the structure's order.", "The listed frequencies are harmonic, at Γ and transverse, with each degenerate set given once. Stability away from Γ wasn't calculated."], "caution": "Some of these results are doubtful; see the notes after them.", "structure": {"cell": {"a": 5.722, "b": 5.239, "c": 7.814, "beta": 98.23}, "sites": [["Ca", "2a", 0, 0, 0], ["P", "4e", 0.2876, 0.2052, 0.7595], ["P", "4e", 0.4043, 0.5961, 0.1016]], "relaxed_in": "r²SCAN", "starting_structure": "a calculated one from the Alexandria database"}, "values": {"static_permittivity": 11.0, "electronic_permittivity": 7.97, "ionic_permittivity": 3.05, "refractive_index": 2.82, "principal_refractive_indices": [2.521, 2.937, 2.988], "birefringence": 0.467, "reflectance_below_the_gap": 0.227, "electronic_polarisability_Å3_per_formula_unit": 19.3, "static_permittivity_tensor": [[10.0, 0, -0.62], [0, 13.0, 0], [-0.62, 0, 9.98]], "electronic_permittivity_tensor": [[6.54, 0, -0.63], [0, 8.93, 0], [-0.63, 0, 8.43]], "born_charges_e": [{"site": "Ca", "mean": 2.34, "tensor": [[3.0, 0.42, -0.04], [-0.06, 1.97, -0.07], [-0.09, -0.15, 2.06]]}, {"site": "P1", "mean": -1.46, "tensor": [[-1.21, 0.13, 0.27], [-0.08, -1.5, -0.11], [0.44, 0.17, -1.68]]}, {"site": "P2", "mean": 0.29, "tensor": [[-0.29, 0.55, -0.25], [0.7, 0.52, -0.15], [-0.39, -0.2, 0.65]]}], "infrared_active_frequencies_cm-1": [85, 98, 103, 147, 157, 167, 221, 262, 268, 282, 290, 396, 437, 456, 457], "permittivity_that_each_adds": [0.95, 0.41, 0.02, 0.04, 0.07, 0.07, 0.61, 0.17, 0.12, 0.06, 0.33, 0.0, 0.06, 0.07, 0.08], "other_optical_frequencies_cm-1": [151, 163, 209, 233, 262, 276, 380, 401, 407, 438, 463, 485], "highest_polar_longitudinal_frequency_cm-1": 463}, "ground_state": {"method": "r²SCAN", "program": "dft", "energy_above_hull_meV_per_atom": 12, "magnetic_order": "none"}, "notes_on_the_results": {"notes": ["The k-mesh may be coarse for the vibrations. It wasn't refined further, since a small error in their forces would change the static permittivity by under 4%.", "The least direct gap is only 1.17 eV in r²SCAN, whose gaps are usually too narrow, so the electronic permittivity and the figures that grow with it may be too large. In our tests r²SCAN's ε∞ was 7% above measurement in GaAs, but 29% in Cu₂O, whose band edge has d states.", "Of the 3.05 that the ions add to the mean permittivity, 0.95 comes from the vibration at 85 cm⁻¹ (kinetic energy 66% Ca and 34% P), 0.61 from that at 221 cm⁻¹ (51% Ca and 49% P) and 0.41 from that at 98 cm⁻¹ (87% Ca and 13% P). The polar vibrations' mean frequency, weighted by what each adds and taken over inverse squares, is 122 cm⁻¹.", "The lowest optical vibration's kinetic energy is 66% Ca and 34% P, and the highest one's 100% P.", "The structure's symmetry forbids piezoelectricity.", "The remaining notes are on the crystal's structure and ground state.", "At its size, the gap in r²SCAN is typically 20 to 40% too narrow, by our tests, and can be under half the real one."]}, "run_times": {"this_property": ["r²SCAN DFPT Γ-point phonons, permittivity and Born charges with their ground state (10 atoms, 96 k-points, further k-points of its own for the field's response): 30 s on 16 vCPUs (AMD EPYC)."]}}